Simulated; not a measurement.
{"formula": "Y2CuSi2", "space_group": "C2/m", "property": "orbital make-up of the electronic states", "method": {"name": "r²SCAN, with Löwdin's projections of the states", "program": "our DFT code", "known_error": "In our tests on 61 crystals, our DFT code and VASP agreed within 0.05 eV on a centre and 1 point on a share nine times in ten, but another choice of orbitals often changes a share by 10 to 60% of itself, and typically moves a centre by 0.1 eV, or by 0.3 for an early metal's d and 0.7 for a metal's p."}, "notes": ["Our DFT code projects the states on free atoms' orbitals, made orthogonal by Löwdin's method, and our own script averages over energy, so counts and shares are approximate.", "A shell's centre is the mean energy of the middle 80% of its filled states, over all its element's atoms, and its marks are the means around their 10% and 90% points. Its count includes its share of the bonds, so a formally empty shell has one too.", "Energies are from the Fermi level, and states are counted down to −12 eV, or −17 for Y 4d and Si 3p. A shell may have gaps between its marks, so its centre is a mean and needn't be a level. Weight in a distant band can pull a mark far out, and the centre too.", "Densities of states are of both spins, and are converged to about 5%, except beside narrow peaks and in dips. Those at the Fermi level are averaged over about 0.1 eV, so beside a steep edge they take in its tail.", "The rest of the states lies in shells that aren't named, such as most elements' outer s, or in no orbital, as between the atoms. Most metals' empty p shells aren't projected on, so their neighbours' counts and shares take in part of that weight.", "The d shell of Y is wide enough to take in part of the neighbours' states, so its weight in the filled states and at the Fermi level can be too high.", "The remaining notes are on the crystal's structure and ground state.", "r²SCAN can give a metal moments that are too large, or that the real one lacks, and can choose the wrong order."], "caution": "The crystal's structure or ground state is in some doubt; see the notes after the results.", "structure": {"cell": {"a": 10.374, "b": 4.198, "c": 10.133, "beta": 118.64}, "sites": [["Y", "4i", 0.0092, 0, 0.3276], ["Y", "4i", 0.1898, 0, 0.1016], ["Cu", "4i", 0.2727, 0, 0.6428], ["Si", "4i", 0.3613, 0, 0.4359], ["Si", "4i", 0.4909, 0, 0.1174]], "relaxed_in": "r²SCAN", "starting_structure": "a calculated one from the Alexandria database"}, "values": {"filled_shells": {"Y 4d": {"electrons_per_atom": 2.2, "centre_eV": -2.51, "lower_mark_eV": -7.2, "upper_mark_eV": -0.5}, "Cu 3d": {"electrons_per_atom": 9.7, "centre_eV": -3.77, "lower_mark_eV": -4.5, "upper_mark_eV": -2.7}, "Si 3p": {"electrons_per_atom": 3.1, "centre_eV": -3.04, "lower_mark_eV": -5.8, "upper_mark_eV": -1.2}}, "states_at_the_fermi_level_per_eV_per_atom": 0.41, "mean_states_per_eV_per_atom_in_ranges_from_the_fermi_level": {"−1.5 to 0 eV": 0.4, "−0.3 to 0 eV": 0.27, "0 to 0.3 eV": 0.58, "0 to 1.5 eV": 0.47}, "shares_at_the_fermi_level_percent": {"Y 4d": 66, "Si 3p": 19, "Cu 3d": 4, "the rest": 12}, "states_at_the_fermi_level_per_eV_per_atom_of_its_element": {"Y 4d": 0.67, "Cu 3d": 0.082, "Si 3p": 0.19}}, "ground_state": {"method": "r²SCAN", "program": "our DFT code", "energy_above_hull_meV_per_atom": 44, "magnetic_order": "ferromagnetic", "kind_of_order_is_decided_in_this_method": false}, "notes_on_the_results": {"notes": ["Within 1.5 eV of the Fermi level the density of states, per eV and atom and averaged over about 0.1 eV, is highest (0.70) at +0.30 eV. It stays above half of that from −0.08 to +0.97 eV. Within 1.5 eV of the Fermi level it is lowest (0.22) at −0.25 eV.", "The remaining notes are on the crystal's structure and ground state.", "The magnetic order is undecided, since the lowest states are too close to rank with confidence."]}, "run_times": {"this_property": ["Our DFT code, r²SCAN single point with density of states (10 atoms, 9×9×9 k-mesh, 17×17×17 k-mesh for the density of states, spin-polarised): 7.1 min on 16 vCPUs (AMD EPYC)."]}}